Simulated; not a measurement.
{"formula": "CuSbSe2", "space_group": "Pm", "property": "Mössbauer parameters", "of": {"nucleus": "121Sb"}, "method": {"name": "r²SCAN+rVV10", "program": "dft", "known_error": "In our tests its isomer shifts missed 16 measured ones by 0.5 mm/s on average, and its quadrupole couplings missed 83 measured ones of various elements, three of them Sb's, by 10% in the median."}, "notes": ["The parameters are for atoms at rest. Velocities are for the γ ray of 37.13 keV. The coupling is eQVzz, for the ground level's tabulated quadrupole moment Q of −543 mb (Stone, IAEA, INDC(NDS)-0833, 2021).", "The isomer shift is against InSb, from the density at the nucleus by a straight line that is fitted to the measured shifts of 16 sites. In our tests that line put InSb itself at +0.47 mm/s, and not at zero. How well it ranks similar crystals hasn't been tested.", "Spin–orbit coupling is left out, which can move the gradients at and beside Sb. In our tests it moved some heavy elements' by next to nothing, and Bi's in Bi₂Se₃ by over half.", "The remaining notes are on the crystal's structure and ground state.", "r²SCAN+rVV10 puts Cu's and Ag's filled d levels too high, so such a compound's gap is typically 0.6 to 1.1 eV too narrow, and can close."], "caution": "The crystal's structure or ground state is in some doubt; see the notes after the results.", "structure": {"cell": {"a": 4.221, "b": 4.059, "c": 5.933, "beta": 99.76}, "sites": [["Cu", "1a", 0, 0, 0], ["Sb", "1b", 0.3114, 0.5, 0.5422], ["Se", "1a", 0.7413, 0, 0.6155], ["Se", "1b", 0.2593, 0.5, 0.1094]], "relaxed_in": "r²SCAN+rVV10", "starting_structure": "a calculated one from the Alexandria database"}, "values": {"sites": {"Sb": {"isomer_shift_mm_per_s": -4.85, "quadrupole_coupling_mm_per_s": 9.1, "Vzz_1e21_V_per_m2": -20.8, "asymmetry": 0.25, "Vzz_axis": "at 28° to its shortest bond (to Se)"}}}, "ground_state": {"method": "r²SCAN+rVV10", "program": "dft", "energy_above_hull_meV_per_atom": 90, "magnetic_order": "none"}, "notes_on_the_results": {"notes": ["By Löwdin's projections, Sb's valence shell holds 1.84 s and 2.61 p electrons, of which the p orbital along the axis of Vzz holds 0.96 electrons, and the two across it 0.82 each on average. These counts move charge from anions to cations, so they compare only between sites with like neighbours, and to about 0.03 electron. In our tests an imbalance of under 0.2 electron followed the gradient poorly. In a few test crystals an s electron was worth about −19 mm/s of shift, and a p electron +1.", "The remaining notes are on the crystal's structure and ground state.", "The crystal lies 90 meV per atom above another structure of this formula, one from the Materials Project in space group Pnma."]}, "run_times": {"this_property": ["r²SCAN+rVV10 single point with electric field gradients, 2 runs (4 atoms): 41 s (3,952 k-points) and 90 s (10,080 k-points) on 16 vCPUs (AMD EPYC).", "r²SCAN+rVV10 single point (4 atoms, 2,160 k-points): 20 s on 16 vCPUs (AMD EPYC).", "Together these used 40 vCPU-minutes."]}}